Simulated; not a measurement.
{"formula": "La2Sc3Rh2", "space_group": "C2/m", "property": "electric field gradients and quadrupole couplings", "method": {"name": "r²SCAN", "program": "dft", "known_error": "In our tests on 74 crystals, none a known magnet or with a U, 83 quadrupole couplings lay typically 10% from the measured ones, but small ones can be far off, and in four salts with nearly degenerate d orbitals Fe's Mössbauer splittings were mostly 1.6 to 3 times too large."}, "notes": ["The gradients are for atoms at rest. Vzz is the tensor's principal value of largest size. A coupling is the size of eQVzz/h, for the isotope's tabulated quadrupole moment Q (Stone, IAEA, INDC(NDS)-0833, 2021). A site's number counts its element's sites in the structure's order.", "The gradients are those of the magnetic state, whose order, uneven filling of the orbitals or slight distortion can give a site a gradient or an asymmetry that the structure's symmetry forbids. Where it makes a site's atoms differ, the largest is given. An NQR line leaves out the hyperfine field of that order, which would split it."], "caution": "Some of these results are doubtful; see the notes after them.", "structure": {"cell": {"a": 12.036, "b": 3.715, "c": 8.702, "beta": 118.33}, "sites": [["La", "4i", 0.3434, 0, 0.2067], ["Sc", "2a", 0, 0, 0], ["Sc", "4i", 0.1255, 0, 0.4267], ["Rh", "4i", 0.3351, 0, 0.7574]], "relaxed_in": "r²SCAN", "starting_structure": "a calculated one from the Alexandria database"}, "values": {"sites": {"La": {"Vzz_1e21_V_per_m2": -12.2, "asymmetry": 0.25, "isotope": "139La", "quadrupole_coupling_size_MHz": 60.8, "highest_NQR_line_MHz": 12.9}, "Sc1": {"Vzz_1e21_V_per_m2": 3.17, "asymmetry": 0.59, "Vzz_axis": "at 81° to its shortest bond (to Rh)", "isotope": "45Sc", "quadrupole_coupling_size_MHz": 16.9, "highest_NQR_line_MHz": 3.48}, "Sc2": {"Vzz_1e21_V_per_m2": 1.24, "asymmetry": 0.92, "Vzz_axis": "at 83° to its shortest bond (to Rh)", "isotope": "45Sc", "quadrupole_coupling_size_MHz": 6.58, "highest_NQR_line_MHz": 1.28}, "Rh": {"Vzz_1e21_V_per_m2": 6.76, "asymmetry": 0.57}}}, "ground_state": {"method": "r²SCAN", "program": "dft", "energy_above_hull_meV_per_atom": 68, "magnetic_order": "ferromagnetic", "kind_of_order_is_decided_in_this_method": false}, "notes_on_the_results": {"notes": ["At La and Rh, a coarser mesh of k-points may change the gradient by up to a quarter, or by 0.04 × 10²¹ V/m² where it is small.", "Where the asymmetry is near 1, Vzz's sign and axis say little.", "The remaining notes are on the crystal's structure and ground state.", "The magnetic order is undecided, since the lowest states are too close to rank with confidence. DFT often gives a metal weak moments that the real one lacks, so this one's may not be real."]}, "run_times": {"this_property": ["r²SCAN single point with electric field gradients, 2 runs (7 atoms, spin-polarised): 2.1 min (1,152 k-points) and 4.0 min (2,400 k-points) on 16 vCPUs (AMD EPYC)."]}}